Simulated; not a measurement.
{"formula": "AgBi(SO4)2", "space_group": "R-3", "property": "dielectric response", "method": {"name": "r²SCAN perturbation theory, at 0 K", "program": "dft", "known_error": "In our tests of r²SCAN on salts of Pb or Bi, without spin–orbit coupling, no electronic permittivity under 10 was compared with a measurement."}, "notes": ["The indices and the reflectance, at normal incidence, hold well below the gap and above the vibrations, and the polarisability is by Clausius and Mossotti's relation. A single permittivity is a mean over directions, and the single index and the reflectance follow from the mean electronic permittivity. The principal indices are listed lowest first, and the birefringence is their spread.", "Tensors have x along a and y in the plane of a and b, and a Born tensor is that of the atom at its site's listed position, with a row for each direction of the field. An element's sites are numbered in the structure's order.", "The listed frequencies are harmonic, at Γ and transverse, with each degenerate set given once, and a negative one is imaginary. Stability away from Γ wasn't calculated.", "The remaining notes are on the crystal's structure and ground state.", "r²SCAN puts Cu's and Ag's filled d levels too high, so such a compound's gap is typically 0.8 to 1.5 eV too narrow, and can close.", "With spin–orbit coupling a gap in r²SCAN is usually too narrow, so it needn't be nearer the real one than the gap without."], "caution": "Some of these results are doubtful; see the notes after them.", "structure": {"cell": {"a": 5.037, "c": 21.271}, "sites": [["Ag", "3a", 0, 0, 0], ["Bi", "3b", 0, 0, 0.5], ["S", "6c", 0, 0, 0.2568], ["O", "6c", 0, 0, 0.3247], ["O", "18f", 0.0277, 0.2907, 0.7684]], "relaxed_in": "r²SCAN", "starting_structure": "a calculated one from the Alexandria database"}, "values": {"static_permittivity": null, "electronic_permittivity": 3.47, "ionic_permittivity": null, "refractive_index": 1.86, "principal_refractive_indices": [1.849, 1.869, 1.869], "birefringence": 0.02, "reflectance_below_the_gap": 0.091, "electronic_polarisability_Å3_per_formula_unit": 16.8, "static_permittivity_tensor": null, "electronic_permittivity_tensor": [[3.49, 0, 0], [0, 3.49, 0], [0, 0, 3.42]], "born_charges_e": [{"site": "Ag", "mean": 1.54, "tensor": [[1.53, 0, 0], [0, 1.53, 0], [0, 0, 1.57]]}, {"site": "Bi", "mean": 4.74, "tensor": [[4.87, 0.53, 0], [-0.53, 4.87, 0], [0, 0, 4.47]]}, {"site": "S", "mean": 4.1, "tensor": [[4.21, -1.14, 0], [1.14, 4.21, 0], [0, 0, 3.87]]}, {"site": "O1", "mean": -1.5, "tensor": [[-1.15, 0.2, 0], [-0.2, -1.15, 0], [0, 0, -2.21]]}, {"site": "O2", "mean": -1.91, "tensor": [[-2.16, 1.08, 1.0], [0.64, -2.01, -0.59], [0.82, -0.47, -1.56]]}], "infrared_active_frequencies_cm-1": [-57, 53, 58, 87, 112, 223, 422, 569, 598, 949, 961, 1209], "permittivity_that_each_adds": null, "other_optical_frequencies_cm-1": [131, 176, 179, 286, 447, 583, 608, 975, 1016, 1258], "highest_polar_longitudinal_frequency_cm-1": 1279}, "ground_state": {"method": "r²SCAN", "program": "dft", "energy_above_hull_meV_per_atom": 32, "magnetic_order": "none"}, "notes_on_the_results": {"notes": ["The static permittivity is too unsure to count as a result. A vibration at Γ is imaginary, at 57i cm⁻¹, so in r²SCAN the crystal would distort, unless zero-point motion or heat holds it. The ions' response holds only at a minimum. From the electrons and the real vibrations alone, the static permittivity would be 17.3 in the plane of a and b and 14.4 along c, with a mean of 16.3. That leaves out a polar vibration that came out imaginary or at zero, so a real crystal's value may be far higher for a field along that vibration's dipole.", "The lowest optical vibration's kinetic energy is 90% O, and the highest one's 56% O and 44% S.", "By site, the lowest vibration's kinetic energy is 47% O2 and 42% O1.", "The structure's symmetry forbids piezoelectricity."]}, "run_times": {"this_property": ["r²SCAN DFPT Γ-point phonons, permittivity and Born charges with their ground state (12 atoms, 81 k-points, further k-points of its own for the field's response): 19 s on 16 vCPUs (AMD EPYC)."]}}